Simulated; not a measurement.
{"formula": "CuAlGeTe4", "space_group": "I-4", "property": "piezoelectric response", "method": {"name": "r²SCAN+rVV10, from the Berry phases and stresses of strained cells, the Born charges and the vibrations at Γ, at 0 K, with the response to a field in r²SCAN", "program": "dft", "known_error": "In our tests of r²SCAN on three crystals like wurtzite, d₃₃ was 2 to 20% from the measured one, and a soft crystal's coefficients, or those whose electrons' and atoms' parts largely cancel, can be much further off."}, "notes": ["The coefficients are the independent ones of one domain, in Voigt's notation, with x along a and y in the plane of a and b. e is for a held strain, and d for a free crystal. Both change sign in the inverted crystal.", "The remaining notes are on the crystal's structure and ground state.", "r²SCAN+rVV10 puts Cu's and Ag's filled d levels too high, so such a compound's gap is typically 0.6 to 1.1 eV too narrow, and can close.", "With spin–orbit coupling a gap in r²SCAN+rVV10 is usually too narrow, so it needn't be nearer the real one than the gap without."], "caution": "Some of these results are doubtful; see the notes after them.", "structure": {"cell": {"a": 5.917, "c": 11.634}, "sites": [["Cu", "2a", 0, 0, 0], ["Al", "2c", 0, 0.5, 0.25], ["Ge", "2b", 0, 0, 0.5], ["Te", "8g", 0.2287, 0.2659, 0.8679]], "relaxed_in": "r²SCAN+rVV10", "starting_structure": "a calculated one, made by putting other elements into a structure from the Materials Project or the Crystallography Open Database and relaxing it with the learned potential PET-OMat"}, "values": {"largest_longitudinal_e_C_per_m2": 0.16, "largest_longitudinal_d_pC_per_N": 3.2, "largest_shear_d_pC_per_N": 8.1, "size_of_hydrostatic_d_pC_per_N": 0.0, "largest_longitudinal_g_mV_m_per_N": 25.6, "largest_thickness_coupling_k2_percent": 0.3, "largest_shear_thickness_coupling_k2_percent": 0.6, "largest_clamped_film_e31f_C_per_m2": 0.18, "largest_harvesting_figure_GPa": 0.25, "e_C_per_m2": {"e14": -0.03, "e15": 0.12, "e31": 0.11, "e36": -0.14}, "d_pC_per_N": {"d14": -1.1, "d15": 4.1, "d31": 3.5, "d36": -4.1}, "elastic_constants_GPa": {"C11": 60.8, "C12": 30.6, "C13": 28.6, "C33": 58.5, "C44": 30.3, "C66": 34.6, "C16": 0.0}}, "ground_state": {"method": "r²SCAN+rVV10", "program": "dft", "energy_above_hull_meV_per_atom": 0, "magnetic_order": "none"}, "notes_on_the_results": {"notes": ["The longitudinal e is largest in size along (x, y, z) = (0.21, 0.79, 0.58), at −0.16 C/m². Of that, +0.16 comes from the electrons with the atoms held, and −0.32 from the atoms' shifts.", "A plate's most nearly longitudinal thickness vibration has a coupling k² of up to 0.3%, with the plate's normal along (x, y, z) = (0.17, 0.82, 0.55). Along it, the static permittivity with the cell held is 13.8, and the stiffness against stretching is 74 GPa. A shear thickness vibration's k² is up to 0.6%, with the normal along (x, y, z) = (0.58, 0.40, 0.71). Its motion is along (x, y, z) = (−0.35, 0.88, −0.31), with an e of 0.14 C/m² in size and a stiffness at zero field of 24.8 GPa. The static permittivity along that normal is 13.9.", "In a film that its substrate holds in the plane, the transverse coefficient e₃₁,f, which is the charge on its faces for a stretch in the plane, is up to 0.18 C/m² in size, with the film's normal along c. With that normal, e₃₁,f is −0.18 C/m² for a stretch along (x, y, z) = (0.45, 0.89, 0.00), against +0.18 for one across that. Of the −0.18, +0.27 comes from the electrons with the atoms held, and −0.45 from the atoms' shifts. The harvesting figure e₃₁,f²/ε is up to 0.25 GPa, with the normal along c, where the film's relative permittivity is 14.3.", "In size, the largest longitudinal d is 3.2 pC/N, along (x, y, z) = (0.16, 0.80, 0.58). The largest voltage coefficient g of a plate with electrodes on its faces, which is d over the free crystal's permittivity, both along its normal, is 25.6 mV m/N, along (x, y, z) = (0.16, 0.81, 0.57). The largest shear coefficient of any cut is 8.1 pC/N in size, with the field along c, and the shear in the plane normal to the field. The crystal isn't polar, so an equal pressure on all sides gives no polarisation.", "Spin–orbit coupling more than halves the gap in r²SCAN+rVV10, so these values, which leave it out, may be far off."]}, "run_times": {"this_property": ["r²SCAN+rVV10 finite-difference Γ-point phonons with their ground state (7 atoms, 128 k-points): 49 s on 16 vCPUs (AMD EPYC).", "r²SCAN DFPT permittivity and Born charges with their ground state (7 atoms, 128 k-points, 432-point k-mesh for the density and further k-points of its own for the field's response): 2.3 min on 4 vCPUs (AMD EPYC 9R45).", "r²SCAN+rVV10 single point with Berry-phase polarisation, 4 runs (7 atoms, 8×8×8 k-mesh): 78 s to 7.3 min each on 4 vCPUs, summing to 13 min.", "r²SCAN+rVV10 single point with Berry-phase polarisation (7 atoms, 8×8×8 k-mesh): 62 s on 16 vCPUs (AMD EPYC).", "Together these used 91 vCPU-minutes."]}}